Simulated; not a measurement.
{"material": "amorphous C₇₆Si₁₃H₁₁ at 2.265 g/cm³", "family": "covalent amorphous films", "design": {"base": "C", "second": "H", "second_percent": 11, "third": "Si", "third_percent": 13, "fourth": null, "fourth_percent": 0, "packing": 78}, "nominal_atomic_percent": {"C": 76.0, "H": 11.0, "Si": 13.0}, "method": "One cell of this glass, which learned potentials quenched from the melt and DFT then relaxed. One cell's values scatter about the glass's. Springs hindered gas molecules from forming while it was hot, and where there is Si they also hinder any O from bonding to C or H. The density is an input. So fast a quench leaves far more dangling bonds than a real film has, and the composition may really crystallise or unmix. VASP then calculated the cells in r²SCAN+rVV10 at one k-point, without spin. A cell counts as relaxed if no force is over 0.15 eV/Å. A learned potential proposes how the ions follow a strain or a field, and directions in which it slides are pinned. That can leave one cell's modulus a fifth too high. The moduli are Voigt's averages, an upper bound. Neighbours are counted within 0.4 Å of the sum of their covalent radii but not across four-membered rings, and their means are over the atoms other than hydrogen. The mean bond length averages each kind of bond's median, and leaves out bonds to hydrogen. The formation energy is from the elements' crystals and molecules, whose runs had their own cutoff and k-meshes, with no correction. The electrons' responses are plain r²SCAN's. The spectrum is of independent electrons on a finer mesh, with the empty bands raised by HSE06's shift. The index is at 633 nm, from ε∞ in a finite field, with that spectrum's dispersion. A defect's absorption can pull a cell's index below √ε∞.", "check_against_measurements": {"summary": "Against measurements on deposited films, at their measured densities, this method's mean error, and its root-mean-square error in a change, were: Young's modulus 15% high and 31% (9 cases, and 4 with no value); index 31% high and 76% (10 cases, and 7 with no value); dielectric constant κ 4% low and 23% (13 cases, and 1 with no value). Over amorphous materials of all sorts, they were 1% high and 2% for 50 bond lengths, and 1% high and 13% for 53 coordination numbers. The index did no better than predicting no change. No formation energy or thermal conductivity was compared.", "properties": {"Young's modulus": {"bar": "missed, with an error in a change of 31%, against a bar of 22% and 143% for predicting no change", "least_change_taken_as_resolved": "37%"}, "dielectric constant κ": {"bar": "missed, with an error in a change of 23%, against a bar of 15% and 40% for predicting no change", "least_change_taken_as_resolved": "27%"}, "mean bond length": {"bar": "missed, with an error in a change of 2.7% among films, against a bar of 2% and 22% for predicting no change", "least_change_taken_as_resolved": "4%"}, "mean coordination number": {"bar": "missed, with an error in a change of 13% (15% among films), against a bar of 10% and 69% for predicting no change", "least_change_taken_as_resolved": "17%"}}, "failed": {"refractive index": "an error in a change of 76%, against a bar of 3.5% and 18% for predicting no change"}}, "atoms_in_the_cell": {"C": 83, "H": 12, "Si": 14}, "density_g_per_cm3": 2.265, "youngs_modulus_gpa": 196.586, "mean_coordination": 3.32, "mean_bond_length_angstrom": 1.603, "formation_energy_ev_per_atom": 0.503, "pressure_gpa": 2.206, "bulk_modulus_gpa": 136.671, "shear_modulus_gpa": 77.994, "failures": [], "structure_from_the_learned_potential": {"cubic_cell_side_angstrom": 10.092, "positions_angstrom": {"C": [[1.818, 6.645, 6.906], [5.718, 2.406, 8.373], [0.199, 4.761, 4.718], [9.463, 4.811, 0.199], [2.28, 0.133, 8.006], [5.175, 9.911, 5.897], [4.237, 3.433, 2.761], [9.387, 3.942, 6.791], [2.777, 8.602, 7.881], [1.741, 2.398, 4.223], [7.446, 7.203, 6.859], [4.591, 6.484, 9.348], [8.216, 2.101, 9.353], [8.625, 10.024, 0.973], [3.237, 6.329, 4.976], [4.662, 5.578, 8.346], [0.316, 3.817, 5.711], [0.375, 9.951, 9.404], [0.186, 0.964, 6.999], [3.546, 3.899, 6.767], [1.123, 2.674, 5.463], [5.821, 0.289, 6.971], [1.956, 3.164, 1.864], [3.84, 2.467, 0.511], [4.182, 8.865, 5.734], [3.114, 7.401, 4.071], [8.12, 2.397, 4.364], [8.472, 2.158, 5.643], [6.031, 5.23, 7.789], [3.42, 5.806, 2.169], [6.403, 1.091, 7.871], [2.539, 0.579, 9.424], [3.24, 6.532, 6.481], [6.531, 4.209, 2.409], [7.89, 5.604, 4.202], [3.245, 2.433, 1.924], [3.862, 9.73, 3.427], [2.744, 7.121, 2.62], [3.832, 1.269, 9.632], [6.133, 2.953, 9.701], [3.884, 9.28, 1.972], [3.62, 4.742, 3.16], [3.454, 2.462, 7.428], [8.051, 6.039, 2.646], [3.65, 3.879, 5.377], [0.247, 5.221, 2.489], [9.1, 0.948, 6.218], [7.612, 0.906, 8.653], [1.471, 3.318, 3.197], [9.34, 0.418, 2.033], [1.361, 3.858, 9.409], [8.22, 9.756, 8.711], [8.124, 4.408, 0.526], [9.173, 9.733, 9.788], [9.398, 5.932, 4.505], [7.593, 4.871, 1.744], [5.416, 3.611, 1.875], [0.038, 4.507, 9.083], [3.682, 5.245, 7.308], [0.346, 8.569, 7.556], [7.713, 8.382, 4.106], [7.547, 3.19, 9.884], [4.311, 2.039, 8.407], [1.474, 0.222, 0.148], [2.461, 1.449, 7.176], [0.754, 4.446, 3.494], [8.22, 3.246, 6.611], [6.796, 6.257, 7.469], [0.345, 4.781, 1.214], [3.458, 5.0, 4.514], [3.862, 7.969, 6.896], [8.555, 9.791, 5.893], [0.727, 9.992, 7.939], [5.197, 3.091, 0.59], [9.388, 4.693, 7.982], [8.135, 9.594, 4.583], [6.513, 0.736, 2.703], [1.251, 1.727, 6.55], [1.368, 3.871, 0.834], [9.57, 6.334, 2.994], [3.603, 8.682, 4.467], [1.529, 7.863, 7.473], [3.265, 8.127, 1.587]], "H": [[5.531, 6.578, 9.899], [1.104, 5.894, 6.634], [8.423, 5.105, 8.228], [9.529, 6.735, 5.231], [3.239, 3.211, 10.087], [6.271, 1.676, 2.193], [2.192, 4.426, 8.97], [9.289, 2.046, 9.477], [1.419, 2.854, 8.982], [4.436, 6.088, 1.843], [2.974, 5.433, 1.246], [4.805, 7.835, 7.425]], "Si": [[6.812, 9.651, 1.296], [4.879, 2.859, 4.505], [1.005, 10.053, 1.947], [8.202, 0.888, 3.377], [7.052, 3.921, 4.172], [7.0, 7.035, 5.023], [8.574, 8.605, 7.292], [6.989, 7.673, 2.604], [5.313, 0.607, 4.127], [2.606, 1.057, 3.17], [6.413, 3.598, 7.009], [0.845, 7.597, 2.248], [3.545, 7.971, 9.695], [4.75, 9.801, 0.291]]}}, "structure_relaxed_by_dft": {"cubic_cell_side_angstrom": 10.092, "positions_angstrom": {"C": [[2.088, 6.358, 7.209], [5.717, 2.374, 8.389], [0.183, 4.759, 4.729], [9.432, 4.794, 0.173], [2.296, 0.081, 8.011], [5.193, 9.984, 5.852], [4.212, 3.434, 2.757], [9.35, 3.943, 6.778], [2.844, 8.588, 7.934], [1.718, 2.381, 4.23], [7.452, 7.159, 6.855], [4.613, 6.529, 9.361], [8.232, 2.049, 9.371], [8.635, 9.982, 0.979], [3.269, 6.408, 4.934], [4.571, 5.68, 8.311], [0.308, 3.818, 5.73], [0.383, 9.953, 9.389], [0.2, 0.859, 6.951], [3.505, 3.937, 6.758], [1.105, 2.661, 5.473], [5.844, 0.335, 6.933], [1.919, 3.153, 1.867], [3.817, 2.501, 0.492], [4.166, 8.954, 5.717], [3.118, 7.459, 4.038], [8.144, 2.391, 4.367], [8.448, 2.12, 5.66], [5.912, 5.265, 7.752], [3.413, 5.837, 2.148], [6.409, 1.08, 7.891], [2.529, 0.583, 9.42], [3.34, 6.639, 6.376], [6.516, 4.221, 2.384], [7.884, 5.599, 4.198], [3.229, 2.462, 1.921], [3.855, 9.793, 3.415], [2.744, 7.168, 2.59], [3.818, 1.286, 9.626], [6.129, 2.947, 9.697], [3.895, 9.331, 1.969], [3.638, 4.779, 3.16], [3.42, 2.474, 7.428], [8.028, 6.037, 2.64], [3.762, 3.97, 5.421], [0.19, 5.207, 2.489], [9.066, 0.896, 6.238], [7.636, 0.866, 8.65], [1.419, 3.29, 3.196], [9.35, 0.389, 2.049], [1.352, 3.889, 9.412], [8.24, 9.706, 8.703], [8.101, 4.39, 0.491], [9.193, 9.691, 9.789], [9.393, 5.95, 4.514], [7.57, 4.866, 1.711], [5.393, 3.627, 1.862], [0.028, 4.522, 9.073], [3.423, 5.442, 7.376], [0.458, 8.403, 7.572], [7.669, 8.359, 4.113], [7.554, 3.145, 9.886], [4.3, 2.037, 8.397], [1.451, 0.255, 0.137], [2.439, 1.438, 7.194], [0.704, 4.421, 3.49], [8.161, 3.228, 6.608], [6.716, 6.262, 7.45], [0.286, 4.754, 1.216], [3.526, 5.07, 4.5], [3.896, 8.037, 6.868], [8.552, 9.73, 5.912], [0.759, 9.887, 7.917], [5.178, 3.116, 0.578], [9.359, 4.677, 7.965], [8.12, 9.567, 4.594], [6.527, 0.749, 2.699], [1.232, 1.681, 6.545], [1.313, 3.85, 0.846], [9.559, 6.355, 3.002], [3.589, 8.754, 4.454], [1.635, 7.716, 7.673], [3.282, 8.169, 1.586]], "H": [[5.592, 6.574, 9.852], [1.328, 5.759, 6.726], [8.376, 5.045, 8.244], [9.536, 6.743, 5.255], [3.209, 3.243, 10.074], [6.283, 1.689, 2.188], [2.187, 4.493, 9.048], [9.311, 1.995, 9.492], [1.433, 2.902, 8.951], [4.437, 6.101, 1.81], [2.934, 5.444, 1.247], [4.86, 7.915, 7.376]], "Si": [[6.811, 9.659, 1.28], [4.878, 2.883, 4.458], [1.009, 10.024, 1.933], [8.218, 0.864, 3.389], [7.038, 3.908, 4.151], [6.995, 7.003, 5.046], [8.657, 8.505, 7.316], [7.036, 7.689, 2.541], [5.317, 0.655, 4.106], [2.579, 1.07, 3.143], [6.4, 3.601, 7.089], [0.833, 7.561, 2.095], [3.597, 8.024, 9.733], [4.743, 9.871, 0.329]]}}, "run_times": ["melt and quenches on learned NEPs in LAMMPS, and an anneal on PET-MAD-S 1.6, 6 runs (108 to 109 atoms): 3,217 to 7,273 s each on 4 vCPUs (AMD EPYC, Intel Xeon).", "r²SCAN+rVV10 relaxation in VASP, 5 runs (108 to 109 atoms): 199 to 501 s each on 16 vCPUs (AMD EPYC, Intel Xeon).", "a step, with no result, 3 runs: 48 to 2,182 s each on 16 vCPUs (AMD EPYC, Intel Xeon).", "r²SCAN+rVV10 elastic constants in VASP, 5 runs (108 to 109 atoms): 444 to 1,117 s each on 16 vCPUs (AMD EPYC, Intel Xeon).", "HSE06 levels in VASP, 3 runs (108 atoms): 72 to 150 s each on 16 vCPUs (AMD EPYC, Intel Xeon).", "r²SCAN optical spectrum in VASP, 3 runs (108 atoms): 247 to 473 s each on 16 vCPUs (AMD EPYC, Intel Xeon)."]}